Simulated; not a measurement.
{"formula": "BaPd2Si2", "space_group": "C2/m", "property": "Bader charges", "method": {"name": "r²SCAN, with Bader's analysis of the density", "program": "our DFT code", "known_error": "In our tests on over 100 crystals, our DFT code's and VASP's mean charges of an element differed by 0.01 e in the median, and by about 0.3 e at most, in perchlorates, where our DFT code's match a calculation with all the electrons."}, "notes": ["A Bader charge is not an oxidation state: in a salt it's usually smaller, and in an alloy it also counts how the atoms share the space.", "Our own script averages the atoms' charges, and gives any maximum of the density on a bond between two like atoms of a non-metal or metalloid to those atoms.", "Electrons between the atoms, as in an electride, count as an atom's unless the density has a maximum there."], "caution": "The crystal's structure or ground state is in some doubt; see the notes after the results.", "structure": {"cell": {"a": 5.618, "b": 6.995, "c": 6.182, "beta": 111.62}, "sites": [["Ba", "2a", 0, 0, 0], ["Pd", "4h", 0, 0.2029, 0.5], ["Si", "4i", 0.3718, 0, 0.6358]], "relaxed_in": "r²SCAN", "starting_structure": "a calculated one from the Alexandria database"}, "values": {"mean_charges_e": {"Ba": 1.35, "Pd": -0.83, "Si": 0.15}, "mean_basin_volumes_Å3": {"Ba": 28.4, "Pd": 21.4, "Si": 20.8}}, "ground_state": {"method": "r²SCAN", "program": "our DFT code", "energy_above_hull_meV_per_atom": 25, "magnetic_order": "none"}, "notes_on_the_results": {"notes": ["The remaining notes are on the crystal's structure and ground state.", "The crystal lies 25 meV per atom above another structure of this formula, one built by analogy with a form of BaPt₂Si₂, in space group C2/c."]}, "run_times": {"this_property": ["Our DFT code, r²SCAN single point with Bader charges (5 atoms, 768 k-points): 33 s on 4 vCPUs (Intel Xeon)."]}}